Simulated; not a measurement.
{"formula": "HfNiSn", "space_group": "F-43m", "property": "infrared spectrum", "method": {"name": "r²SCAN, from the harmonic vibrations at Γ and the Born charges", "program": "dft", "known_error": "In our tests of r²SCAN on 200 measured infrared and Raman lines of 41 crystals, half of the frequencies were within 1.6% and nine in ten within 7%, soft ones worst, but no intensity was compared with a measurement."}, "notes": ["By symmetry, the optical modes are 2T2, seen in both Raman and infrared spectra.", "The lines are at their harmonic, transverse frequencies. Stability away from Γ wasn't calculated. Intensities are areas, averaged over directions and for a mole of the formula as it's written. A relative one has the largest as 100. Only the main shares of the kinetic energy are given.", "The values leave out spin–orbit coupling.", "The remaining notes are on the crystal's structure and ground state.", "In an intermetallic compound, boride, carbide or silicide of a transition metal, the gap in r²SCAN can be too wide as well as too narrow."], "caution": "The crystal's structure or ground state is in some doubt; see the notes after the results.", "structure": {"cell": {"a": 6.077}, "sites": [["Hf", "4a", 0, 0, 0], ["Ni", "4c", 0.25, 0.25, 0.25], ["Sn", "4b", 0.5, 0.5, 0.5]], "relaxed_in": "r²SCAN", "starting_structure": "a calculated one from the Materials Project"}, "values": {"infrared_active_lines": 2, "strongest_line_cm-1": 228, "its_intensity_km_per_mol": 770, "total_intensity_km_per_mol": 830, "highest_polar_longitudinal_frequency_cm-1": 254, "lines": [{"frequency_cm-1": 172, "symmetry": "T2", "relative_intensity": 8, "raman_active": true, "kinetic_energy": "Sn 53%, Hf 45%"}, {"frequency_cm-1": 228, "symmetry": "T2", "relative_intensity": 100, "raman_active": true, "kinetic_energy": "Ni 82%"}]}, "ground_state": {"method": "r²SCAN", "program": "dft", "energy_above_hull_meV_per_atom": 0, "magnetic_order": "none"}, "notes_on_the_results": {"notes": ["The Born charges, as means over directions and each element's atoms, are 2.76 for Hf, −3.70 for Ni and 0.95 for Sn. A flat surface's strongest phonon polariton, at which the permittivity is −1, lies at 253 cm⁻¹.", "The remaining notes are on the crystal's structure and ground state.", "Learned potentials relaxed some other structures of this formula and put them higher, and DFT didn't calculate them, so one may still be lower."]}, "run_times": {"this_property": ["r²SCAN DFPT Γ-point phonons, permittivity and Born charges with their ground state (3 atoms, 7×7×7 k-mesh, further k-points of its own for the field's response): 38 s on 4 vCPUs (Intel Xeon Platinum 8259CL)."]}}